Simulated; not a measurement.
{"formula": "Pb2ZrTiO6", "space_group": "P4mm", "property": "large polarons", "method": {"name": "r²SCAN, by Fröhlich's model and Feynman's solution of it, from the band masses, the Born charges and the vibrations at Γ", "program": "dft", "known_error": "In our tests on six simple semiconductors and halides, the electrons' coupling lay within 20% of the value that follows from measurements in five (listed by Devreese, arXiv:cond-mat/0004497) and was half of it in CuCl (whose measured phonon we took from memory), and holes, edges of d or f bands and compounds of Pb, Bi or Po weren't tested."}, "notes": ["Spin–orbit coupling is left out. Where an edge is made of the levels of Pb, other than s levels, it can change that carrier's mass severalfold, and the other values change with the mass.", "Masses are in electron masses, at the polar phonons' energy from each band edge, and α is the Fröhlich coupling. The model leaves out short-range forces, which can trap a carrier whatever its α.", "The remaining notes are on the crystal's structure and ground state.", "The gap in r²SCAN is typically 20 to 30% too narrow, by our tests.", "With spin–orbit coupling a gap in r²SCAN is usually too narrow, so it needn't be nearer the real one than the gap without."], "caution": "Some of these results are doubtful; see the notes after them.", "structure": {"cell": {"a": 5.646, "c": 4.324}, "sites": [["Pb", "2c", 0.5, 0, 0], ["Zr", "1a", 0, 0, 0.4384], ["Ti", "1b", 0.5, 0.5, 0.4486], ["O", "1a", 0, 0, 0.8948], ["O", "1b", 0.5, 0.5, 0.8516], ["O", "4d", 0.2584, 0.2584, 0.3537]], "relaxed_in": "r²SCAN", "starting_structure": "a calculated one from the Materials Project"}, "values": {"electron_frohlich_coupling": 3.43, "electron_polaron_binding_meV": 194, "electron_polaron_mass_m_e": null, "hole_frohlich_coupling": 2.13, "hole_polaron_binding_meV": 119, "hole_polaron_mass_m_e": 0.94, "mean_longitudinal_polar_phonon_meV": 54}, "ground_state": {"method": "r²SCAN", "program": "dft", "energy_above_hull_meV_per_atom": 21, "magnetic_order": "none"}, "notes_on_the_results": {"notes": ["ε∞ is 5.78 and ε₀ is 114, and 1/ε∞ − 1/ε₀, as a mean over directions, is 0.162. The longitudinal polar modes that screen most lie between 14 and 96 meV. One mean stands for them only roughly.", "Electrons, at Z: the conductivity mass is 1.1, and α uses ⟨√m⟩² = 1.7. Summed over the polar modes, α is 3.43, and with a mean phonon of 54 meV the length √(ħ/2mω) is 6.5 Å. The polaron is bound by 194 meV, and its mass is 3.9. With the band's anisotropy, the coupling adds to the polaron's mass, to first order, as α = 4.86 would in a round band. By direction and band, the masses run from about 0.70 to 100 or more, so one mass stands for them only roughly. Many carriers would lie further from the edge than the band was followed, so the conductivity mass and the polaron's mass are rough. The band is no ellipsoid, and by a rough estimate its warping could change the polaron's mass by over a fifth. So the polaron's mass counts as no value.", "Holes, at M: the conductivity mass is 0.61, and α uses ⟨√m⟩² = 0.62, over 2 bands. Summed over the polar modes, α is 2.13, and with a mean phonon of 54 meV the length √(ħ/2mω) is 10.6 Å. The polaron is bound by 119 meV, and its mass is 0.94. The bands' mixing, which is left out, would make the polaron heavier. By direction and band, the masses run from about 0.34 to 1.2 or more, so one mass stands for them only roughly.", "Each band within 0.12 eV of an edge is calculated out to 0.4 Å⁻¹ from it, and interpolated smoothly between the calculated directions. The conductivity mass is from the carriers' mean squared speed in those bands, by Boltzmann's weights. Their kT is set to two fifths of the phonons' energy, so that a parabolic band's current would be carried at that energy.", "For the coupling and the range of masses, a band is taken as a parabola in each direction, which understates α and the polaron's mass where it flattens further out. Where it doesn't reach the phonons' energy, the parabola is fitted where it comes nearest to that, and is rough. In the coupling, a split-off band counts by its Boltzmann factor at 300 K, or is left out if it's over 0.04 eV away and flat in some direction. A polaron's mass is the conductivity mass times the factor that Feynman's whole solution gives for the ellipsoid that best fits its band."]}, "run_times": {"this_property": ["r²SCAN DFPT Γ-point phonons, permittivity and Born charges with their ground state (10 atoms, 72 k-points, further k-points of its own for the field's response): 61 s on 4 vCPUs (Intel Xeon 6975P-C).", "r²SCAN DFPT Γ-point phonons with their ground state (10 atoms, 250 k-points): 62 s on 4 vCPUs (Intel Xeon 6975P-C).", "r²SCAN single point with band energies, 12 runs (10 atoms, 72 k-points): from 8 s (bands at 10 k-points) to 35 s (bands at 49 k-points) on 4 vCPUs, summing to 3.9 min.", "Together these used 24 vCPU-minutes."]}}